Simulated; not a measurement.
{"formula": "K4PbO4", "space_group": "P-1", "property": "Seebeck coefficient against doping and temperature", "of": {"carriers": "electrons"}, "method": {"name": "Boltzmann equation at a constant relaxation time, on r²SCAN's bands with spin–orbit coupling", "program": "The DFT code and BoltzTraP2 26.3.1", "known_error": "In our only tests with gaps over 1 eV in r²SCAN, on three oxides and TiCoSb, whose gaps reach 2.2 eV, it fell short of all 14 measured coefficients, typically by a third. Our checks add no k-points between the lines that a note describes, so a value can occasionally be off by several times what they show, above all where many bands cross near an edge, as in a supercell."}, "notes": ["Each mass is that of one parabolic band with as many electrons and the same conductivity or Seebeck coefficient.", "The values without an axis are for grains of all orientations side by side. In so low a symmetry the axes are the conductivity's principal ones, which are found anew at each doping and temperature.", "While one sign of carrier conducts, the coefficient depends on how the relaxation time changes with energy, and not on its length. The second set of values has scattering in proportion to the density of states, which in doped crystals missed measurements by more, nearly always falling short, and sometimes had the wrong sign.", "The highest power factor is sought among the dopings of 10¹⁷ to 10²¹ per cm³ that give the coefficient the carriers' own sign, and leave the Fermi level within 0.5 eV of the gap.", "Doping only moves the Fermi level in the static crystal's bands, which is crude at 10²¹ per cm³. Phonon drag and polarons are left out, and whether the crystal can be so doped or so heated isn't calculated.", "The remaining notes are on the crystal's structure and ground state.", "The gap in r²SCAN is typically 20 to 30% too narrow, by our tests."], "caution": "Some of these results are doubtful; see the notes after them.", "structure": {"cell": {"a": 6.586, "b": 6.578, "c": 9.886, "alpha": 71.59, "beta": 79.6, "gamma": 67.54}, "sites": [["K", "2i", 0.2282, 0.4565, 0.1109], ["K", "2i", 0.2446, 0.2593, 0.5224], ["K", "2i", 0.2537, 0.9126, 0.3249], ["K", "2i", 0.2728, 0.0136, 0.9379], ["Pb", "2i", 0.2824, 0.6529, 0.7449], ["O", "2i", 0.0256, 0.7978, 0.8825], ["O", "2i", 0.1321, 0.6587, 0.5762], ["O", "2i", 0.4766, 0.8581, 0.6941], ["O", "2i", 0.4779, 0.3312, 0.8609]], "relaxed_in": "r²SCAN", "starting_structure": "a measured one from the Crystallography Open Database"}, "values": {"net_doping_per_cm3": [1e+18, 1e+19, 1e+20, 1e+21], "seebeck_coefficient_microvolt_per_K": {"300 K": [-421, -229, -78, null], "600 K": [-512, -316, -139, -30], "900 K": [-566, -369, -183, -46]}, "seebeck_coefficient_with_scattering_by_density_of_states_microvolt_per_K": {"300 K": [-373, -184, -48, null], "600 K": [-460, -265, -94, 4], "900 K": [-511, -314, -130, 0]}, "seebeck_coefficient_by_axis_microvolt_per_K": {"best conducting": {"300 K": [-421, -229, -78, null], "600 K": [-512, -316, -139, -38], "900 K": [-566, -369, -182, -55]}, "second": {"300 K": [-420, -228, -78, null], "600 K": [-512, -316, -139, -35], "900 K": [-567, -370, -184, -51]}, "third": {"300 K": [-420, -229, -78, null], "600 K": [-512, -316, -139, -15], "900 K": [-566, -369, -182, -30]}}, "conductivity_over_relaxation_time_1e18_per_ohm_m_s": {"300 K": [0.048, 0.47, 4.4, null], "600 K": [0.045, 0.45, 4.2, 28], "900 K": [0.042, 0.42, 4.0, 26]}, "conductivity_over_relaxation_time_by_axis_1e18_per_ohm_m_s": {"best conducting": {"300 K": [0.049, 0.49, 4.5, null], "600 K": [0.046, 0.46, 4.4, 29], "900 K": [0.043, 0.43, 4.1, 28]}, "second": {"300 K": [0.048, 0.47, 4.4, null], "600 K": [0.045, 0.45, 4.2, 29], "900 K": [0.042, 0.42, 4.0, 28]}, "third": {"300 K": [0.046, 0.46, 4.3, null], "600 K": [0.043, 0.43, 4.1, 25], "900 K": [0.041, 0.4, 3.8, 23]}}, "fermi_level_above_the_conduction_band_bottom_eV": {"300 K": [-0.06, 0.01, 0.13, null], "600 K": [-0.18, -0.06, 0.11, 0.49], "900 K": [-0.32, -0.14, 0.07, 0.48]}, "conductivity_mass_in_electron_masses": {"300 K": [0.59, 0.6, 0.64, null], "600 K": [0.63, 0.63, 0.67, 1.0], "900 K": [0.67, 0.68, 0.71, 1.1]}, "seebeck_mass_in_electron_masses": {"300 K": [0.57, 0.57, 0.58, null], "600 K": [0.58, 0.58, 0.59, 0.51], "900 K": [0.59, 0.59, 0.59, 0.52]}, "highest_power_factor_over_relaxation_time_1e10_W_per_m_K2_s": {"300 K": 3.0, "600 K": 8.2, "900 K": 14}, "doping_at_that_power_factor_per_cm3": {"300 K": 4e+19, "600 K": 1e+20, "900 K": 2e+20}, "seebeck_coefficient_at_that_power_factor_microvolt_per_K": {"300 K": -136, "600 K": -139, "900 K": -147}, "gap_of_these_bands_eV": 2.25}, "ground_state": {"method": "r²SCAN", "program": "dft", "energy_above_hull_meV_per_atom": 0, "magnetic_order": "none"}, "notes_on_the_results": {"notes": ["The bands have a gap of 2.25 eV, against a gap of 2.24 eV without spin–orbit coupling.", "Within 0.3 eV of their bottom, the conduction bands have minima at Γ (one valley).", "The sums count the calculated bands' states within 1.2 eV of the band edges, with BoltzTraP2's limit on the Fermi function's argument (fd._FD_XMAX) set to 60. For the second set, our script finds the mean squared velocity at each energy in bins of 0.005 meV, on up to eight randomly shifted k-meshes.", "BoltzTraP2 interpolated the bands from 948 k-points that symmetry leaves distinct, and misses further points near the edges by about 1 meV. The crystal's lattice planes lie up to 9.4 Å apart, so each k-point near a band edge was put on a line of 16 across the zone, at right angles to those planes. As a check, the sums were repeated with lines of half as many, and with a Fourier series that is smoother from one line to the next, each time with other random shifts. That changes the given tables of Seebeck coefficients and conductivities by 4% or less, with a coefficient's size taken as at least 86 μV/K and at most 500.", "A null Seebeck coefficient at one doping is where the Fermi level would lie over 0.5 eV beyond the gap, which wasn't calculated."]}, "run_times": {"this_property": ["r²SCAN+SOC single point with band energies, 3 runs (18 atoms, 24 k-points): from 23 s (bands at 62 k-points) to 41 s (bands at 94 k-points) on 16 vCPUs, summing to 87 s.", "r²SCAN+SOC single point with band energies, 4 runs (18 atoms, 24 k-points): from 2.6 min to 4.5 min (both of those: bands at 206 k-points) on 16 vCPUs (Intel Xeon), summing to 15 min.", "BoltzTraP2, band interpolation and Boltzmann transport, 3 runs (18 atoms, 18 bands): from 18 s (476 irreducible k-points) to 24 s (948 irreducible k-points) on 4 vCPUs (AMD EPYC), summing to 63 s.", "BoltzTraP2, band interpolation and search for valleys (18 atoms, 18 bands, 131 irreducible k-points): 4 s on 4 vCPUs (AMD EPYC).", "Together these used 4.5 vCPU-hours."]}}